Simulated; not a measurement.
{"formula": "La4Fe3In16", "space_group": "P4/mmm", "property": "orbital make-up of the electronic states", "method": {"name": "r²SCAN, with Löwdin's projections of the states", "program": "our DFT code", "known_error": "In our tests on 61 crystals, our DFT code and VASP agreed within 0.05 eV on a centre and 1 point on a share nine times in ten, but another choice of orbitals often changes a share by 10 to 60% of itself, and typically moves a centre by 0.1 eV, or by 0.3 for an early metal's d and 0.7 for a metal's p."}, "notes": ["Our DFT code projects the states on free atoms' orbitals, made orthogonal by Löwdin's method, and our own script averages over energy, so counts and shares are approximate.", "A shell's centre is the mean energy of the middle 80% of its filled states, over all its element's atoms, and its marks are the means around their 10% and 90% points. Its count includes its share of the bonds, so a formally empty shell has one too.", "Energies are from the Fermi level, and states are counted down to −12 eV, or −17 for La 5d, In 5s and In 5p. A shell may have gaps between its marks, so its centre is a mean and needn't be a level. Weight in a distant band can pull a mark far out, and the centre too.", "Densities of states are of both spins, and are converged to about 5%, except beside narrow peaks and in dips. Those at the Fermi level are averaged over about 0.1 eV, so beside a steep edge they take in its tail.", "The rest of the states lies in shells that aren't named, such as most elements' outer s, or in no orbital, as between the atoms. Most metals' empty p shells aren't projected on, so their neighbours' counts and shares take in part of that weight.", "The d shell of La is wide enough to take in part of the neighbours' states, so its weight in the filled states and at the Fermi level can be too high.", "The f shell of La is empty in the free atom, so its count is mixed in from other states, and its weight in the filled states and at the Fermi level depends much on the projection.", "These states are calculated without spin–orbit coupling, which would split In 5p.", "The remaining notes are on the crystal's structure and ground state.", "r²SCAN puts the magnetic metals Cr, Fe and Co too low in energy beside many of their compounds, so one that has been made can seem unstable, most of all where that element is among its competing phases.", "r²SCAN can give a metal moments that are too large, or that the real one lacks, and can choose the wrong order."], "caution": "The crystal's structure or ground state is in some doubt; see the notes after the results.", "structure": {"cell": {"a": 6.745, "c": 12.462}, "sites": [["La", "4i", 0, 0.5, 0.1927], ["Fe", "1a", 0, 0, 0], ["Fe", "2e", 0, 0.5, 0.5], ["In", "2g", 0, 0, 0.2161], ["In", "2h", 0.5, 0.5, 0.1967], ["In", "4j", 0.2767, 0.2767, 0], ["In", "8r", 0.2508, 0.2508, 0.3826]], "relaxed_in": "r²SCAN", "starting_structure": "a guess, made by putting other elements into a known structure and scaling its cell"}, "values": {"filled_shells": {"La 5d": {"electrons_per_atom": 2.4, "centre_eV": -2.3, "lower_mark_eV": -6.0, "upper_mark_eV": -0.5}, "La 4f": {"electrons_per_atom": 0.1, "centre_eV": -1.28, "lower_mark_eV": -4.0, "upper_mark_eV": -0.1}, "Fe 3d": {"electrons_per_atom": 6.7, "centre_eV": -2.7, "lower_mark_eV": -3.9, "upper_mark_eV": -0.7}, "In 5s": {"electrons_per_atom": 1.1, "centre_eV": -5.56, "lower_mark_eV": -8.2, "upper_mark_eV": -2.4}, "In 5p": {"electrons_per_atom": 2.0, "centre_eV": -2.86, "lower_mark_eV": -6.9, "upper_mark_eV": -0.8}}, "states_at_the_fermi_level_per_eV_per_atom": 0.41, "mean_states_per_eV_per_atom_in_ranges_from_the_fermi_level": {"−1.5 to 0 eV": 0.57, "−0.3 to 0 eV": 0.42, "0 to 0.3 eV": 0.46, "0 to 1.5 eV": 0.61}, "shares_at_the_fermi_level_percent": {"In 5p": 36, "Fe 3d": 27, "La 5d": 17, "In 5s": 10, "La 4f": 5, "the rest": 4}, "states_at_the_fermi_level_per_eV_per_atom_of_its_element": {"La 5d": 0.39, "La 4f": 0.12, "Fe 3d": 0.87, "In 5s": 0.061, "In 5p": 0.22}}, "ground_state": {"method": "r²SCAN", "program": "our DFT code", "energy_above_hull_meV_per_atom": 55, "magnetic_order": "antiferromagnetic"}, "notes_on_the_results": {"notes": ["Within 1.5 eV of the Fermi level the density of states, per eV and atom and averaged over about 0.1 eV, is highest (0.88) at −1.25 eV. Within 1.5 eV of the Fermi level it is lowest (0.39) at −0.05 eV.", "The remaining notes are on the crystal's structure and ground state.", "In its magnetic order, a distortion shifts atoms by up to 0.01 Å, which is averaged out in the structure that is given."]}, "run_times": {"this_property": ["Our DFT code, r²SCAN single point with density of states (46 atoms, 108 k-points, 300-point k-mesh for the density of states, spin-polarised): 9.1 min on 16 vCPUs (AMD EPYC)."]}}